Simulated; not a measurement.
{"formula": "Sc2Cu2In", "space_group": "P4/mbm", "property": "plasma frequency and Fermi velocity", "method": {"name": "r²SCAN", "program": "The DFT code and BoltzTraP2 26.3.1", "known_error": "In our tests on 28 metals, its plasma frequencies missed the measured ones by 13% in the median and were mostly too high, most of all in the magnets Fe and FeSn, at 1.7 and 2.6 times the measured."}, "notes": ["BoltzTraP2 interpolated the bands from 745 irreducible k-points. The sums over the Fermi surface are at 300 K, without spin–orbit coupling. The plasma frequency is Drude's, unscreened. All electrons are taken to have one mean free path λ, which isn't calculated. Correlations that make electrons heavier are left out."], "structure": {"cell": {"a": 7.211, "c": 3.442}, "sites": [["Sc", "4g", 0.1681, 0.6681, 0], ["Cu", "4h", 0.3772, 0.8772, 0.5], ["In", "2b", 0, 0, 0.5]], "relaxed_in": "r²SCAN", "starting_structure": "a calculated one from the Materials Project"}, "values": {"plasma_frequency_eV": 3.99, "rms_fermi_velocity_1e5_m_per_s": 3.91, "resistivity_times_mean_free_path_1e-16_ohm_m2": 13.1, "lowest_plasma_frequency_eV": 2.85, "highest_plasma_frequency_eV": 5.61, "resistivity_times_mean_free_path_along_best_axis_1e-16_ohm_m2": 7.17, "resistivity_times_mean_free_path_along_worst_axis_1e-16_ohm_m2": 22.4}, "ground_state": {"method": "r²SCAN", "program": "dft", "energy_above_hull_meV_per_atom": 0, "magnetic_order": "none"}, "notes_on_the_results": {"notes": ["The plasma frequency is 2.85 eV in the ab plane and 5.61 along c, with a root mean square of 3.99.", "The resistivity times λ is 22.4 × 10⁻¹⁶ Ω m² in the ab plane and 7.17 along c, with a harmonic mean of 13.1."]}, "run_times": {"this_property": ["r²SCAN single point with band energies, 2 runs (10 atoms, 252 k-points): 16 s (bands at 54 k-points) and 23 s (bands at 130 k-points) on 4 vCPUs.", "r²SCAN single point with band energies, 3 runs (10 atoms, 252 k-points): from 13 s to 16 s (both of those: bands at 320 k-points) on 16 vCPUs (AMD EPYC), summing to 44 s.", "r²SCAN single point with band energies, 2 runs (10 atoms, 252 k-points): 5 s (bands at 320 k-points) and 7 s (bands at 745 k-points) on one H100 GPU.", "BoltzTraP2, band interpolation and Boltzmann transport, 4 runs (10 atoms): from 4 s (6 bands, 54 irreducible k-points) to 12 s (8 bands, 745 irreducible k-points) on 4 vCPUs (Intel Xeon), summing to 27 s.", "Together these used 16 vCPU-minutes and 12 s of an H100."]}}